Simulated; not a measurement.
{"formula": "YZrGe", "space_group": "P4/nmm", "property": "orbital make-up of the electronic states", "method": {"name": "r²SCAN, with Löwdin's projections of the states", "program": "our DFT code", "known_error": "In our tests on 61 crystals, our DFT code and VASP agreed within 0.05 eV on a centre and 1 point on a share nine times in ten, but another choice of orbitals often changes a share by 10 to 60% of itself, and typically moves a centre by 0.1 eV, or by 0.3 for an early metal's d and 0.7 for a metal's p."}, "notes": ["Our DFT code projects the states on free atoms' orbitals, made orthogonal by Löwdin's method, and our own script averages over energy, so counts and shares are approximate.", "A shell's centre is the mean energy of the middle 80% of its filled states, over all its element's atoms, and its marks are the means around their 10% and 90% points. Its count includes its share of the bonds, so a formally empty shell has one too.", "Energies are from the Fermi level, and states are counted down to −17 eV. A shell may have gaps between its marks, so its centre is a mean and needn't be a level. Weight in a distant band can pull a mark far out, and the centre too.", "Densities of states are of both spins, and are converged to about 5%, except beside narrow peaks and in dips. Those at the Fermi level are averaged over about 0.1 eV, so beside a steep edge they take in its tail.", "The rest of the states lies in shells that aren't named, such as most elements' outer s, or in no orbital, as between the atoms. Most metals' empty p shells aren't projected on, so their neighbours' counts and shares take in part of that weight.", "The d shell of Y is wide enough to take in part of the neighbours' states, so its weight in the filled states and at the Fermi level can be too high."], "structure": {"origin_choice": 2, "cell": {"a": 4.194, "c": 7.919}, "sites": [["Y", "2c", 0.25, 0.25, 0.3472], ["Zr", "2a", 0.75, 0.25, 0], ["Ge", "2c", 0.25, 0.25, 0.737]], "relaxed_in": "r²SCAN", "starting_structure": "a calculated one from the Alexandria database"}, "values": {"filled_shells": {"Y 4d": {"electrons_per_atom": 1.9, "centre_eV": -1.88, "lower_mark_eV": -6.2, "upper_mark_eV": -0.4}, "Zr 4d": {"electrons_per_atom": 3.1, "centre_eV": -1.42, "lower_mark_eV": -4.1, "upper_mark_eV": -0.3}, "Ge 4s": {"electrons_per_atom": 1.4, "centre_eV": -8.48, "lower_mark_eV": -9.0, "upper_mark_eV": -7.2}, "Ge 4p": {"electrons_per_atom": 3.3, "centre_eV": -2.3, "lower_mark_eV": -3.7, "upper_mark_eV": -0.9}}, "states_at_the_fermi_level_per_eV_per_atom": 0.67, "mean_states_per_eV_per_atom_in_ranges_from_the_fermi_level": {"−1.5 to 0 eV": 0.76, "−0.3 to 0 eV": 0.67, "0 to 0.3 eV": 0.77, "0 to 1.5 eV": 0.63}, "shares_at_the_fermi_level_percent": {"Zr 4d": 47, "Y 4d": 37, "Ge 4p": 9, "the rest": 7}, "states_at_the_fermi_level_per_eV_per_atom_of_its_element": {"Y 4d": 0.74, "Zr 4d": 0.96, "Ge 4s": 0.007, "Ge 4p": 0.18}}, "ground_state": {"method": "r²SCAN", "program": "our DFT code", "energy_above_hull_meV_per_atom": 9, "magnetic_order": "none"}, "notes_on_the_results": {"notes": ["Within 1.5 eV of the Fermi level the density of states, per eV and atom and averaged over about 0.1 eV, is highest (1.90) at −0.70 eV. It stays above half of that from −0.88 to −0.58 eV. Within 1.5 eV of the Fermi level it is lowest (0.27) at −1.40 eV."]}, "run_times": {"this_property": ["Our DFT code, r²SCAN single point with density of states (6 atoms, 405 k-points, 2,304-point k-mesh for the density of states): 34 s on 4 vCPUs (AMD EPYC)."]}}